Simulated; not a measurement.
{"formula": "La3GaO", "space_group": "P4/mmm", "property": "plasma frequency and Fermi velocity", "method": {"name": "r²SCAN", "program": "The DFT code and BoltzTraP2 26.3.1", "known_error": "In our tests on 28 metals, its plasma frequencies missed the measured ones by 13% in the median and were mostly too high, most of all in the magnets Fe and FeSn, at 1.7 and 2.6 times the measured."}, "notes": ["BoltzTraP2 interpolated the bands from 1014 irreducible k-points. The sums over the Fermi surface are at 300 K, without spin–orbit coupling. The plasma frequency is Drude's, unscreened. All electrons are taken to have one mean free path λ, which isn't calculated. Correlations that make electrons heavier are left out."], "values": {"plasma_frequency_eV": 3.97, "rms_fermi_velocity_1e5_m_per_s": 3.95, "resistivity_times_mean_free_path_1e-16_ohm_m2": 13.4, "lowest_plasma_frequency_eV": 3.05, "highest_plasma_frequency_eV": 4.36, "resistivity_times_mean_free_path_along_best_axis_1e-16_ohm_m2": 11.3, "resistivity_times_mean_free_path_along_worst_axis_1e-16_ohm_m2": 21.4}, "structure": {"cell": {"a": 3.815, "c": 8.379}, "sites": [["La", "1a", 0, 0, 0], ["La", "2h", 0.5, 0.5, 0.2901], ["Ga", "1b", 0, 0, 0.5], ["O", "1c", 0.5, 0.5, 0]], "relaxed_in": "r²SCAN", "starting_structure": "a calculated one from the Alexandria database"}, "ground_state": {"method": "r²SCAN", "program": "dft", "energy_above_hull_meV_per_atom": 103, "magnetic_order": "none"}, "notes_on_the_results": {"notes": ["The plasma frequency is 4.36 eV in the ab plane and 3.05 along c, with a root mean square of 3.97. On their own k-mesh, these sums have 0.94 states per eV and atom at the Fermi level.", "The resistivity times λ is 11.3 × 10⁻¹⁶ Ω m² in the ab plane and 21.4 along c, with a harmonic mean of 13.4.", "The remaining notes are on the crystal's structure and ground state.", "Another structure of this formula, one built by analogy with a form of La₃AlO, in space group Pm-3m, lies 96 meV per atom below the crystal."]}, "run_times": {"this_property": ["r²SCAN single point with band energies, 5 runs (5 atoms, 384 k-points): from 15 s (bands at 72 k-points) to 35 s (bands at 320 k-points) on 4 vCPUs (Intel Xeon), summing to 2.1 min.", "r²SCAN single point with band energies, 2 runs (5 atoms, 384 k-points): 12 s (bands at 400 k-points) and 14 s (bands at 1,014 k-points) on 16 vCPUs (Intel Xeon).", "BoltzTraP2, band interpolation and Boltzmann transport, 4 runs (5 atoms, 6 bands): from 4 s (72 irreducible k-points) to 9 s (1,014 irreducible k-points) on 4 vCPUs (Intel Xeon), summing to 22 s.", "Together these used 17 vCPU-minutes."]}}